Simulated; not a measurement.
{"formula": "KCdCo2Br8", "space_group": "P1", "property": "magnetic ground state among collinear orders", "method": {"name": "r²SCAN+U+rVV10 (U = 2.3 eV on Co)", "program": "dft", "known_error": "On oxides and halides with a U in our tests, it told rightly whether a magnet has a net moment or is an antiferromagnet in 158 of 184, missed measured ordered moments by 0.3 μB on average, and gave an order to 10 of 11 that really have none. Its competing phases and elements may have used any of our builds. Put on one zero, their energies agreed within 0.13 meV per atom in nine of ten, but about one magnetic run in fifty ended in another state."}, "notes": ["The moments are spins alone, and a site's is that within a sphere whose radius is about 0.4 of its atom's shortest bond.", "A label such as Co1 counts that element's sites, in the structure's order.", "The polarisation is averaged over about 0.1 eV.", "Moments that are too large can reverse the polarisation's sign, as they do in iron.", "With a U, an order of the d orbitals can distort a crystal far more than it really does."], "caution": "Some of these results are doubtful; see the notes after them.", "structure": {"cell": {"a": 6.343, "b": 6.697, "c": 9.891, "alpha": 73.67, "beta": 83.94, "gamma": 62.06}, "sites": [["K", "1a", 0, 0, 0], ["Cd", "1a", 0.7032, 0.9428, 0.5571], ["Co", "1a", 0.0035, 0.3954, 0.3154], ["Co", "1a", 0.4362, 0.4873, 0.7969], ["Br", "1a", 0.0099, 0.7356, 0.3463], ["Br", "1a", 0.105, 0.8585, 0.7013], ["Br", "1a", 0.3583, 0.0283, 0.3706], ["Br", "1a", 0.4597, 0.1194, 0.7929], ["Br", "1a", 0.464, 0.465, 0.0473], ["Br", "1a", 0.6509, 0.3715, 0.41], ["Br", "1a", 0.7972, 0.5, 0.7059], ["Br", "1a", 0.9544, 0.4824, 0.0585]], "relaxed_in": "r²SCAN+U+rVV10 (U = 2.3 eV on Co)", "starting_structure": "a calculated one from the Alexandria database"}, "values": {"magnetic_order": "ferromagnetic", "kind_of_order_is_decided_in_this_method": false, "net_moment_μB_per_formula_unit": 6.0, "magnetisation_T": 0.2, "site_moments_μB": {"Co1": 2.58, "Co2": 2.59, "Br8": 0.09, "Br5": 0.09, "Br2": 0.04, "Br7": 0.04, "Br4": 0.04}, "spin_polarisation_at_fermi_level_percent": 48, "list_of_orders": [{"order": "parallel spins", "energy_meV_per_magnetic_atom": 0}, {"order": "spins opposed in none of the Co1–Co2 pairs at 5.57 Å, all at 5.65 Å, all at 6.05 Å and all at 6.17 Å", "energy_meV_per_magnetic_atom": 0.1}, {"order": "spins opposed in all of the Co1–Co2 pairs at 5.57 Å, all at 5.65 Å, all at 6.05 Å and all at 6.17 Å", "energy_meV_per_magnetic_atom": 0.3}, {"order": "spins opposed in none of the Co1–Co2 pairs at 5.57 Å, all at 5.65 Å, all at 6.05 Å and none at 6.17 Å", "energy_meV_per_magnetic_atom": 4.1}]}, "ground_state": {"method": "r²SCAN+U+rVV10", "program": "dft", "energy_above_hull_meV_per_atom": 107}, "notes_on_the_results": {"notes": ["By their coarse meshes of k-points, the list's energies can be several meV off.", "The crystal's relaxation moved far from the starting structure.", "The crystal's relaxation began in space group R-3 with 12 atoms in the primitive cell, and didn't keep that symmetry.", "The magnetic order is undecided, since the lowest states are too close to rank with confidence. One of them has opposed spins and no net moment, and the values are for another.", "This is the lowest state found from 33 collinear starts. The list's distances and energies, per Co, are from rougher runs with fewer k-points, on one structure close to the final one. With the two compared states relaxed and with the full k-points, the best other state (spins opposed in all of the pairs at 5.57 Å, all at 5.65 Å, all at 6.05 Å and all at 6.17 Å) lies 0.5 meV per Co higher. With the full k-points, and relaxed, the order of another kind that might have come closest (at +0.1 in the rougher runs) lies 1.0 meV per Co above this state. The list leaves out further states, from +4.5 up.", "Parallel spins gain 24 meV per Co by a distortion that changes the crystal's symmetry, to which an opposed order led, and the comparison allows for that.", "The electrons with a U may settle in several states, and this is the lowest that a search found in this cell. The orbitals with a U have less symmetry than the starting structure, and the atoms were free to follow.", "The ground state's Fermi level lies about 0.6 eV below a gap of about 2.0 eV, with 1 hole between them for every 12 atoms.", "The crystal comes out as a metal with its U, which suits insulators: a U favours moments, and an order of charges or orbitals that would open a gap can be missed."]}}